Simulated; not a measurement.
{"formula": "Y2Rh2In", "space_group": "C2/c", "property": "electric field gradients and quadrupole couplings", "method": {"name": "r²SCAN", "program": "dft", "known_error": "In our tests on 74 crystals, 83 quadrupole couplings of various elements lay typically 10% from the measured ones, and within 25% four times in five, though small ones can be far off."}, "notes": ["The gradients are for atoms at rest. Vzz is the tensor's principal value of largest size. A coupling is the size of eQVzz/h, for the isotope's tabulated quadrupole moment Q (Stone, IAEA, INDC(NDS)-0833, 2021).", "Spin–orbit coupling is left out, which can move the gradients at and beside In. In our tests it moved some heavy elements' by next to nothing, and Bi's in Bi₂Se₃ by over half."], "caution": "Some of these results are doubtful; see the notes after them.", "structure": {"cell": {"a": 10.175, "b": 5.453, "c": 8.091, "beta": 107.54}, "sites": [["Y", "8f", 0.146, 0.161, 0.1483], ["Rh", "8f", 0.1385, 0.3509, 0.5107], ["In", "4e", 0, 0.6601, 0.25]], "relaxed_in": "r²SCAN", "starting_structure": "a calculated one from the Alexandria database"}, "values": {"sites": {"Y": {"Vzz_1e21_V_per_m2": 4.99, "asymmetry": 0.86}, "Rh": {"Vzz_1e21_V_per_m2": 9.36, "asymmetry": 0.89}, "In": {"Vzz_1e21_V_per_m2": -11.8, "asymmetry": 0.02, "Vzz_axis": "towards a neighbouring Rh", "isotope": "115In", "quadrupole_coupling_size_MHz": 221, "highest_NQR_line_MHz": 36.8}}}, "ground_state": {"method": "r²SCAN", "program": "dft", "energy_above_hull_meV_per_atom": 19, "magnetic_order": "none"}, "notes_on_the_results": {"notes": ["By Löwdin's projections, In's p orbital along the axis of Vzz holds 0.85 electrons, and the two across it 0.81 each on average. These counts move charge from anions to cations, so they compare only between sites with like neighbours, and to about 0.03 electron. In our tests an imbalance of under 0.2 electron followed the gradient poorly.", "At Y and Rh, a coarser mesh of k-points may change the gradient by up to a quarter, or by 0.04 × 10²¹ V/m² where it is small.", "Where the asymmetry is near 1, Vzz's sign and axis say little.", "The remaining notes are on the crystal's structure and ground state.", "Another structure of this formula, one from Alexandria in space group Immm, lies 10 meV per atom below the crystal."]}, "run_times": {"this_property": ["r²SCAN single point with electric field gradients, 2 runs (10 atoms): 32 s (1,008 k-points) and 35 s (1,920 k-points) on 16 vCPUs.", "r²SCAN single point (10 atoms, 450 k-points): 18 s on 16 vCPUs (AMD EPYC).", "Together these used 23 vCPU-minutes."]}}